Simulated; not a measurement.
{"film": "amorphous In–Ga–Zn oxide (In:Ga:Zn = 2:2:1)", "defect": "one added H", "method": "Plane-wave PAW DFT in VASP 6.6.1, with the potentials In_d, Ga_d_GW, Zn, O and H, at 450 eV, in a periodic amorphous cell of about 72 metal atoms, made self-consistent at the one k-point (¼, ¼, ¼). Each run begins with a rough one in PBEsol, which in a charged cell gives a BRMIX warning, as it starts from neutral atoms. Every run is a single point at a structure that r²SCAN relaxed in our DFT code, in a cell that a learned potential had quenched. A defect's structure is a minimum from a search about one site. It needn't be the lowest there, nor its charge the stable one. The cell has one defect for about 100 O, and a uniform background cancels any charge. Its O are matched to the perfect film's by the least movement, which also names any vacant site, and a distance from the defect is from the nearest of that site and its H. r²SCAN and LAK are meta-GGAs, and HSE06 is a screened hybrid. A shift is a core electron's binding energy, as XPS sees it, less its element's mean in the perfect cell. An initial-state shift has no hole, and is that of the depth of r²SCAN's 1s level, for the metals too. A shift with the hole comes from the cost in total energy of taking an electron from one atom's O 1s, In 3d, Ga 2p or Zn 2p shell and out of the cell, while the valence electrons relax, without spin, and the atoms and the other core electrons are held. That cost less the 1s level's depth is set against its mean over eight O, or two atoms of that metal, drawn at random from the perfect cell, and the difference is added to the initial-state shift. A defect's cell is aligned with the perfect one on the levels of the half of the atoms that lie furthest from the defect. The atoms described are any hydroxyl's O, the nearest metal to any H on metal and, where electrons are trapped, the nearby metal or pair of metals whose spheres gain most s electrons in r²SCAN. Beside an H, those must also match the metals that hold the electrons in our DFT code. If that leaves no O or no metal, the most changed one is added, which is that within 4 Å whose 1s level the defect moves most, up or down. In, Ga and Zn count as bonded to O within 2.65, 2.35 and 2.5 Å, and to H within 2.45, 2.2 and 2.25, and H to O within 1.3.", "film's_making": "The film is modelled by 8 cubic, periodic and stoichiometric cells of 168 atoms, with no surface and no hydrogen of their own. A learned potential cooled each from a melt, at 10 K/ps from 1,900 to 700 K, at no pressure. r²SCAN relaxed the cells to zero pressure, though a cube keeps a shear stress of about 1 GPa, and aged them: it put a vacancy (neutral, and +2) or a proton at each O, or a hydride beside each metal atom, relaxed, undid that and relaxed again, and kept any form that was over 0.04 eV lower with no O–O or metal–metal bond. A wider search can still find lower ones. A sputtered or ALD film isn't made so, and its structure may differ.", "known_errors": "An initial-state shift can have the wrong sign beside a defect: in our first 450 or so defects, r²SCAN's hole added 0.4 to 1.0 eV at a hydroxyl, and took 0.3 to 1.0 eV from a metal with trapped electrons, 0.2 ± 0.1 from a hydride's metal and 0.1 ± 0.2 from an O beside a vacancy. Beside a charged defect that was alone, with no free carriers, the shifts would be roughly 0.2 eV higher for each positive charge and lower for each negative one, which can be 100% of them, and that isn't added. The few drawn atoms leave the zero of the shifts with a hole unsure by about 0.04 eV, or 8% of a shift of 0.5 eV. In five defects' cells, a cutoff of 600 eV or four k-points moved r²SCAN's shifts by at most 0.01 eV, or 2% of their mean size. Between gases, such shifts were within about 5% of those of PySCF with all electrons, though each metal had only two or three gases. No larger cell was tried, and no second code has repeated a film.", "lab_check": "Against hydroxyls' measured O 1s shifts in eight crystalline hydroxides and oxyhydroxides, r²SCAN's were 14% (0.16 eV) off on average, mostly too small, which passes our bar of 25%. LAK's and HSE06's were 12% off. In amorphous InGaZnO₄, ZnGa₂O₄ and ZnAl₂O₄, seven separations of O 1s from a metal's line, less the same in that metal's own oxide, were 92% (0.23 eV) off in r²SCAN, which misses that bar, though the sources themselves scatter by 0.1 to 0.3 eV. The shifts of metal–metal bonds in GaSe and InSe had the right sign and were 33% too small, but are too few for a test. No shift at a vacancy or a hydride was checked.", "series": "XPS shifts: added H atoms in amorphous In–Ga–Zn oxide (In:Ga:Zn = 2:2:1)", "cell": {"name": "cell 1, site 86", "atoms_with_no_defect": "In28 Ga28 Zn14 O98", "side_Å": 12.92, "film's_density_g/cm³": 5.88}, "charge": "−1", "hydrogen_is": "a hydroxyl", "atoms_within_4_Å_of_the_defect_or_described_below,_by_their_numbers_in_this_cell,_xyz_in_Å": "H 168: 0.00 0.00 0.00; O 160: -0.29 0.56 0.76; O 72: 0.18 -0.79 -1.46; Ga 41: 1.16 0.77 -1.93; In 12: -1.27 2.22 -0.03; O 147: 1.96 -1.19 1.15; In 11: -1.98 -1.47 -0.90; In 23: 1.09 0.36 2.37; O 139: 0.03 2.18 -1.73; O 102: 2.53 0.94 -0.72; In 15: 1.21 -2.49 -0.71; O 167: -0.84 -3.18 -0.20; Ga 33: 3.41 -0.51 0.09; O 86: -0.64 0.53 3.49; In 1: -3.28 -0.45 1.42; O 120: 1.74 2.50 1.94; O 74: -3.14 1.67 0.83; O 125: -2.76 -0.40 -2.59; O 118: 3.15 -1.68 -1.48", "about_this_form": ["In r²SCAN this form's highest filled level lies over the conduction edge or within 0.3 eV of it, so in a larger cell the band may take its electrons.", "Its H is bonded as at charge +1, and metals nearby trap the two further electrons. Except in Ga-rich films with no In, such forms nearly always lie over their site's form at +1 in HSE06, even with the Fermi level at the conduction edge."], "atoms": [{"line": "O 1s of atom 160", "is": "a hydroxyl's O", "neighbours_(and_how_many_O_each_metal_has)": "In at 2.08 Å (5 O), In at 2.13 Å (6 O); H at 0.991 Å", "from_the_defect_Å": 0.99, "in_the_perfect_film": "In at 2.06 Å (5 O), In at 2.06 Å (5 O), In at 2.14 Å (6 O)", "moved_from_there_Å": 1.76, "initial-state_shift_in_r²SCAN_eV": -0.01, "of_which_the_change_from_the_perfect_film_eV": 0.45, "shift_with_the_hole_eV": {"r²SCAN": 0.49, "LAK": 0.59, "HSE06": 0.46}}, {"line": "In 3d of atom 11", "is": "a metal with a share of the trapped electrons", "neighbours": "O at 2.15, 2.17, 2.20 and 2.34 Å; nearest metal In at 2.85 Å", "from_the_defect_Å": 2.62, "in_the_perfect_film": "O at 2.06, 2.11, 2.16, 2.17 and 2.18 Å; nearest metal In at 3.21 Å", "moved_from_there_Å": 0.52, "s_electrons_gained_in_r²SCAN": 0.12, "initial-state_shift_in_r²SCAN_eV": -0.02, "of_which_the_change_from_the_perfect_film_eV": 0.32, "shift_with_the_hole_eV": {"r²SCAN": -0.55, "LAK": -0.6, "HSE06": -0.61}}, {"line": "In 3d of atom 1", "is": "a metal with a share of the trapped electrons", "neighbours": "O at 2.20, 2.21, 2.24 and 2.25 Å; nearest metal In at 2.85 Å", "from_the_defect_Å": 3.6, "in_the_perfect_film": "O at 2.06, 2.13, 2.18, 2.21 and 2.21 Å; nearest metal Ga at 3.13 Å", "moved_from_there_Å": 0.21, "s_electrons_gained_in_r²SCAN": 0.11, "initial-state_shift_in_r²SCAN_eV": 0.0, "of_which_the_change_from_the_perfect_film_eV": -0.09, "shift_with_the_hole_eV": {"r²SCAN": -0.54, "LAK": -0.59, "HSE06": -0.61}}], "other_atoms_within_4_Å": {"columns": "the atom (and its neighbours), its distance from the defect in Å, its initial-state shift in r²SCAN, and the change in that from the perfect film, in eV", "rows": ["O 72 (In2Ga) 1.66 -0.33 0.08", "Ga 41 (4 O) 2.37 -0.41 0.12", "In 12 (5 O, was 6 O) 2.55 -0.20 -0.22", "O 147 (In3Ga) 2.56 0.01 -0.41", "In 23 (6 O, was 5 O) 2.64 -0.22 -0.56", "O 139 (InGaZn) 2.79 -0.48 -0.04", "O 102 (InGa2) 2.80 -0.64 -0.10", "In 15 (6 O) 2.86 -0.34 0.04", "O 167 (In3Zn) 3.29 -0.50 -0.03", "Ga 33 (5 O) 3.45 -0.35 -0.25", "O 86 (InGaZn, was In2Ga) 3.59 -0.76 -0.88", "O 120 (In2GaZn) 3.61 0.04 0.02", "O 74 (In2Ga, was In3Ga) 3.65 -0.43 -0.27", "O 125 (InGaZn) 3.80 -0.05 -0.02", "O 118 (In2GaZn) 3.86 -0.07 -0.17"]}, "initial-state_shifts_in_r²SCAN_of_the_cell's_97_O_other_than_a_hydroxyl's": {"mean_change_from_the_perfect_film_of_the_10_within_4_Å_eV": -0.18, "greatest_eV": {"here": 1.0, "at_the_same_sites_in_the_perfect_film": 1.0}, "number_over_+0.8_eV": {"here": 2, "at_the_same_sites_in_the_perfect_film": 2}}, "rough_addition_to_the_shifts_beside_the_defect_if_it_were_alone,_with_no_background_or_free_carriers,_as_a_point_charge_in_the_film's_calculated_static_permittivity_eV": -0.21, "mean_seconds_for_one_hole_on_16_vCPUs,_with_the_last_two_starting_from_r²SCAN's_orbitals": {"the start in PBEsol": 198, "r²SCAN": 339, "LAK": 433, "HSE06": 2086}, "run_times": ["r²SCAN ground state, with core levels and field gradients, in VASP, 2 runs (168 to 169 atoms): 712 to 822 s each on 16 vCPUs (AMD EPYC, Intel Xeon).", "single points with a core hole in r²SCAN, then LAK, then HSE06, in VASP, 3 runs (169 atoms): 2,639 to 3,712 s each on 16 vCPUs (AMD EPYC).", "LAK ground state, with core levels and field gradients, in VASP (169 atoms): 1,098 s on 16 vCPUs (AMD EPYC).", "HSE06 ground state, with core levels and field gradients, in VASP (169 atoms): 5,022 s on 16 vCPUs (AMD EPYC)."]}